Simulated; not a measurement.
{"formula": "Mg3InGa2", "space_group": "P4/mmm", "property": "relaxed structure and formation energy", "method": {"name": "r²SCAN", "program": "dft", "known_error": "On alloys and other crystals with few anions or none in our tests, it missed measured formation enthalpies by 0.05 eV per atom and volumes by 1.5% on average. Its competing phases and elements may have used any of our builds. Put on one zero, their energies agreed within 0.13 meV per atom in nine of ten, but about one magnetic run in fifty ended in another state."}, "notes": ["The hull is built from a list of measured and predicted phases of these elements, in the same method. Most of those were relaxed by a learned potential and then loosely by DFT, which in a few left the potential's cell as it was.", "The states at the Fermi level are averaged over about 0.1 eV.", "A label such as Mg1 counts that element's sites, in the structure's order.", "The formation energy is relative to hcp Mg, tetragonal In and α-Ga.", "Our list of phases has no other structure of this formula, so none was compared."], "structure": {"cell": {"a": 3.116, "c": 12.32}, "sites": [["Mg", "1a", 0, 0, 0], ["Mg", "2g", 0, 0, 0.3129], ["In", "1d", 0.5, 0.5, 0.5], ["Ga", "2h", 0.5, 0.5, 0.158]], "relaxed_in": "r²SCAN", "before_relaxation": {"source": "a calculated one from the Alexandria database", "space_group": "P4/mmm", "cell": {"a": 3.31, "c": 11.369}, "sites": [["Mg", "1a", 0, 0, 0], ["Mg", "2g", 0, 0, 0.3074], ["In", "1d", 0.5, 0.5, 0.5], ["Ga", "2h", 0.5, 0.5, 0.157]]}}, "values": {"formation_energy_eV_per_atom": -0.128, "energy_above_hull_meV_per_atom": 33, "cohesive_energy_eV_per_atom": 2.33, "band_gap_eV": 0.0, "states_at_fermi_level_per_eV_per_atom": 0.34, "unenhanced_sommerfeld_coefficient_mJ_per_K2_per_mol_of_atoms": 0.79, "density_g_per_cm3": 4.54, "volume_Å3_per_atom": 19.93, "magnetic_order": "none", "dimensions_of_bonding": 3, "is_polar": false, "nearest_neighbours_Å": {"Mg–Ga": 2.91, "In–In": 3.12}, "neighbours": {"Mg1": "8 Ga at 2.94 Å and 4 Mg at 3.12 Å [cuboctahedron]", "Mg2": "4 Ga at 2.91 Å, 4 Mg at 3.12 Å and 4 In at 3.19 Å [cuboctahedron]", "In": "4 In at 3.12 Å and 8 Mg at 3.19 Å [cuboctahedron]", "Ga": "8 Mg (4 at 2.91 and 4 at 2.94 Å) and 4 Ga at 3.12 Å [cuboctahedron]"}, "lowest_mixture_of_other_formulas": [{"formula": "MgGa", "space_group": "Cmcm", "share_of_atoms": 0.667, "formation_energy_eV_per_atom": -0.173, "structure_is_by_analogy": true}, {"formula": "MgIn", "space_group": "P4/mmm", "share_of_atoms": 0.333, "formation_energy_eV_per_atom": -0.136, "structure_is_from": "the Materials Project"}], "energy_above_that_mixture_meV_per_atom": 33}, "notes_on_the_results": {"notes": ["DFT reaches this structure both by itself and after a learned potential has taken the relaxation's first steps. No distortion of lower symmetry was looked for, except any that an order of spins or orbitals brings, so the crystal may be unstable against one.", "The relaxed crystal is itself among the listed phases, one from Alexandria.", "No moments survive from a start with parallel spins."]}, "run_times": {"relaxation_and_ground_state": ["The learned potential PET-MAD, first guess at the structure, which DFT may not use (6 atoms): 17 s on 4 vCPUs (AMD EPYC).", "r²SCAN single point, 14 runs: from 7 s (6 atoms, 256 k-points, light settings) to 17 s (12 atoms, 128 k-points, spin-polarised, light settings) on 4 vCPUs (AMD EPYC), summing to 2.6 min.", "r²SCAN relaxation, 4 runs (6 atoms): from 8 s (128 k-points, 4 steps) to 26 s (288 k-points, 14 steps) on 4 vCPUs (AMD EPYC), summing to 71 s.", "r²SCAN relaxation, 2 runs (6 atoms, 726 k-points): 8 s (6 steps) and 10 s (8 steps) on 16 vCPUs (AMD EPYC).", "r²SCAN single point with band energies (6 atoms, 392 k-points, bands at 198 k-points): 16 s on 4 vCPUs (AMD EPYC).", "Together these used 22 vCPU-minutes."]}}